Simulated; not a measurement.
{"formula": "LaYO3", "space_group": "Imma", "property": "vacancy", "of": {"defect": "O vacancy", "charge": 0}, "method": {"name": "r²SCAN supercell, relaxed in a fixed cell", "program": "dft", "known_error": "In 25 pure metals the vacancy's energy was 0.3 eV from the measured one on average and up to 1.1 eV off, and O's in twelve oxides 0.8 eV and up to 1.9; no alloy or metallic compound was checked, and of magnetic compounds only two oxides, whose O vacancies were 0.3 and 0.9 eV too high."}, "notes": ["Only the neutral defect was calculated, though in a crystal with a gap a charged one may cost less.", "An element's sites are numbered in the order in which the structure lists them.", "The remaining notes are on the crystal's structure and ground state.", "The gap in r²SCAN is typically 20 to 30% too narrow, by our tests."], "caution": "The crystal's structure or ground state is in some doubt; see the notes after the results.", "structure": {"cell": {"a": 6.009, "b": 8.673, "c": 5.939}, "sites": [["La", "4e", 0, 0.25, 0.47], ["Y", "4a", 0, 0, 0], ["O", "4e", 0, 0.25, 0.8606], ["O", "8g", 0.25, 0.0808, 0.25]], "relaxed_in": "r²SCAN", "starting_structure": "a calculated one from the Alexandria database"}, "values": {"formation_energy_with_its_atom_put_in_its_element_eV": null, "element_as": null, "change_of_net_moment_muB": null}, "ground_state": {"method": "r²SCAN", "program": "dft", "energy_above_hull_meV_per_atom": 53, "magnetic_order": "none"}, "notes_on_the_results": {"notes": ["Its energy isn't settled. The crystal itself has a lower form, into which the defect lets it relax. With the atom put back, the supercell of 60 atoms relaxes to 8 meV per atom under the crystal, or 0.47 eV in all. There O has moved furthest, by 0.33 Å, and to within 0.1 Å the space group is C2/c. In a supercell of 60 atoms that repeats every 10.4 Å, the calculation gave 6.60 eV for the vacancy on O2, against O₂ molecules. The vacancy is set against the supercell relaxed without it, which lies 0.47 eV under the undistorted crystal. A lone vacancy's energy in this crystal may be very different, so nothing here counts as a value. A learned potential (PET-OMat) finds the crystal itself ready to distort, as DFT does, so DFT started from the undistorted crystal. Other minima weren't looked for, and one may be lower.", "The remaining notes are on the crystal's structure and ground state.", "Another structure of this formula, one from the Materials Project in space group Pnma, lies 37 meV per atom below the crystal."]}, "run_times": {"this_property": ["The learned potential PET-OMat, relaxations of a supercell with a vacancy (59 atoms, 2 defect positions): 41 s on 16 vCPUs (Intel Xeon).", "r²SCAN relaxation in a fixed cell, 4 runs (6 k-points): from 25 s (59 atoms, 7 steps) to 79 s (59 atoms, spin-polarised, 4 steps) on 16 vCPUs (Intel Xeon), summing to 2.7 min.", "r²SCAN single point, 6 runs: from 15 s (59 atoms, 6 k-points, spin-polarised) to 6.5 min (59 atoms, 3×3×3 k-mesh, spin-polarised) on 16 vCPUs, summing to 11 min.", "r²SCAN single point, 2 runs (10 atoms): 7 s (36 k-points) and 17 s (162 k-points) on 4 vCPUs (Intel Xeon).", "Together these used 3.9 vCPU-hours.", "Its runs, timed or not, include those on the perfect crystal, but not any shared ones behind its element's energy."]}}